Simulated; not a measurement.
{"series": "On HfF₄(100), one Hf atom takes one HCOO after another", "what_changes": "their number", "about": "These values are gathered from the members' own records, and the series may have further members that aren't given here. A pair of members is compared in the methods that have both. The methods disagree on it if two put it in opposite orders, each by more than any stated margin, and it's otherwise too close to tell if one is within that margin. Signs are counted likewise. A percentage is null where the mean size is within the margin. Agreement between methods doesn't show that they're right.", "quantities": [{"quantity": "the energy to take up the last ligand from its acid, in eV", "methods_and_checks": ["A model of a step in thermal atomic layer etching. Materials and reagents are varied systematically, so this pair needn't be a known or workable etch. Each value is the energy of its equation's right side less the left, so a large positive one is a very unfavourable step. What isn't in square brackets is a gas. Each gas is the one written molecule, though some would condense or form dimers, as those of Al and Ga do strongly. Plane-wave PAW DFT, with no zero-point terms. Learned potentials proposed the structures, r²SCAN+rVV10 converged them, and any other method is a single point on those. RPBE has no dispersion term, so can put a state that dispersion binds, as it does a large adsorbed molecule, far too high. This sort missed our check against the temperatures at which chlorosilanes and TiCl₄ begin to etch fluoride powders, which tests only an order. Over 17 cases, the energy of an atom's whole removal from one flat face in r²SCAN+rVV10 put 28 of 38 like pairs (74%) in the measured order, where the mark was 75% and chance gives 50%. Those cases rest on seven slabs, and no other ligand or sort of surface was tested. With two or more ligands on the atom, one search alone can miss a far lower form. "], "members": [{"member": "1", "note": "[surface] + HCOOH → [Hf with 1 HCOO] + HF.", "r²SCAN+rVV10": -0.61, "HSE06-D3(BJ)": -0.55, "rev-vdW-DF2": -0.41, "RPBE": 0.22, "ωB97M-V": -0.64}, {"member": "2", "note": "[Hf with 1 HCOO] + HCOOH → [Hf with 2 HCOO] + HF.", "r²SCAN+rVV10": -0.31, "HSE06-D3(BJ)": -0.27, "rev-vdW-DF2": -0.1, "RPBE": 0.5, "ωB97M-V": -0.38}, {"member": "3", "note": "[Hf with 2 HCOO] + HCOOH → [Hf with 3 HCOO] + HF.", "r²SCAN+rVV10": -0.36, "HSE06-D3(BJ)": -0.29, "rev-vdW-DF2": -0.25, "RPBE": 0.33, "ωB97M-V": -0.45}, {"member": "4", "note": "[Hf with 3 HCOO] + HCOOH → [Hf with 4 HCOO] + HF. By a learned potential, the surface with 4 HCOO on its Hf atom and 4 F fewer is metastable by about 0.7 eV.", "r²SCAN+rVV10": 0.64, "HSE06-D3(BJ)": 0.79, "rev-vdW-DF2": 0.72, "RPBE": 1.35, "ωB97M-V": 0.57}], "agreement": {"margin": 0.03, "all methods but RPBE": {"on_each_member's_sign": {"agree": 4, "disagree": 0}, "on_each_pair's_order": {"agree": 5, "disagree": 0, "too_close_to_tell": 1}}, "all methods": {"on_each_member's_sign": {"agree": 1, "disagree": 3}, "on_each_pair's_order": {"agree": 5, "disagree": 0, "too_close_to_tell": 1}}, "HSE06-D3(BJ) against r²SCAN+rVV10": {"on_each_member's_sign": {"agree": 4, "disagree": 0}, "on_each_pair's_order": {"agree": 5, "disagree": 0, "too_close_to_tell": 1}, "mean_difference": 0.08, "mean_absolute_difference_as_percent_of_the_mean_size": 16.7, "mean_absolute_difference_in_changes_between_members_as_percent_of_their_mean_size": 8.9}, "rev-vdW-DF2 against r²SCAN+rVV10": {"on_each_member's_sign": {"agree": 4, "disagree": 0}, "on_each_pair's_order": {"agree": 6, "disagree": 0}, "mean_difference": 0.15, "mean_absolute_difference_as_percent_of_the_mean_size": 31.2, "mean_absolute_difference_in_changes_between_members_as_percent_of_their_mean_size": 12.6}, "ωB97M-V against r²SCAN+rVV10": {"on_each_member's_sign": {"agree": 4, "disagree": 0}, "on_each_pair's_order": {"agree": 6, "disagree": 0}, "mean_difference": -0.065, "mean_absolute_difference_as_percent_of_the_mean_size": 13.5, "mean_absolute_difference_in_changes_between_members_as_percent_of_their_mean_size": 4.7}, "RPBE against r²SCAN+rVV10": {"on_each_member's_sign": {"agree": 1, "disagree": 3}, "on_each_pair's_order": {"agree": 6, "disagree": 0}, "mean_difference": 0.76, "mean_absolute_difference_as_percent_of_the_mean_size": 158.3, "mean_absolute_difference_in_changes_between_members_as_percent_of_their_mean_size": 13.7}}}, {"quantity": "the energy for the atom to leave with its ligands, in eV", "methods_and_checks": ["A model of a step in thermal atomic layer etching. Materials and reagents are varied systematically, so this pair needn't be a known or workable etch. Each value is the energy of its equation's right side less the left, so a large positive one is a very unfavourable step. What isn't in square brackets is a gas. Each gas is the one written molecule, though some would condense or form dimers, as those of Al and Ga do strongly. Plane-wave PAW DFT, with no zero-point terms. Learned potentials proposed the structures, r²SCAN+rVV10 converged them, and any other method is a single point on those. RPBE has no dispersion term, so can put a state that dispersion binds, as it does a large adsorbed molecule, far too high. This sort missed our check against the temperatures at which chlorosilanes and TiCl₄ begin to etch fluoride powders, which tests only an order. Over 17 cases, the energy of an atom's whole removal from one flat face in r²SCAN+rVV10 put 28 of 38 like pairs (74%) in the measured order, where the mark was 75% and chance gives 50%. Those cases rest on seven slabs, and no other ligand or sort of surface was tested. With two or more ligands on the atom, one search alone can miss a far lower form. "], "members": [{"member": "1", "note": "[Hf with 1 HCOO] → [vacancy] + HfF₃(HCOO).", "r²SCAN+rVV10": 4.43, "HSE06-D3(BJ)": 3.98, "rev-vdW-DF2": 3.36, "RPBE": 0.99, "ωB97M-V": 4.49}, {"member": "2", "note": "[Hf with 2 HCOO] → [vacancy] + HfF₂(HCOO)₂.", "r²SCAN+rVV10": 4.86, "HSE06-D3(BJ)": 4.39, "rev-vdW-DF2": 3.65, "RPBE": 0.87, "ωB97M-V": 4.92}, {"member": "3", "note": "[Hf with 3 HCOO] → [vacancy] + HfF(HCOO)₃.", "r²SCAN+rVV10": 5.31, "HSE06-D3(BJ)": 4.82, "rev-vdW-DF2": 4.08, "RPBE": 0.94, "ωB97M-V": 5.45}, {"member": "4", "note": "[Hf with 4 HCOO] → [vacancy] + Hf(HCOO)₄. By a learned potential, the surface with 4 HCOO on its Hf atom and 4 F fewer is metastable by about 0.7 eV.", "r²SCAN+rVV10": 4.89, "HSE06-D3(BJ)": 4.28, "rev-vdW-DF2": 3.65, "RPBE": 0.11, "ωB97M-V": 5.07}], "agreement": {"margin": 0.03, "all methods but RPBE": {"on_each_member's_sign": {"agree": 4, "disagree": 0}, "on_each_pair's_order": {"agree": 5, "disagree": 1}}, "all methods": {"on_each_member's_sign": {"agree": 4, "disagree": 0}, "on_each_pair's_order": {"agree": 2, "disagree": 4}}, "HSE06-D3(BJ) against r²SCAN+rVV10": {"on_each_member's_sign": {"agree": 4, "disagree": 0}, "on_each_pair's_order": {"agree": 5, "disagree": 0, "too_close_to_tell": 1}, "mean_difference": -0.505, "mean_absolute_difference_as_percent_of_the_mean_size": 10.4, "mean_absolute_difference_in_changes_between_members_as_percent_of_their_mean_size": 18.7}, "rev-vdW-DF2 against r²SCAN+rVV10": {"on_each_member's_sign": {"agree": 4, "disagree": 0}, "on_each_pair's_order": {"agree": 5, "disagree": 0, "too_close_to_tell": 1}, "mean_difference": -1.19, "mean_absolute_difference_as_percent_of_the_mean_size": 24.4, "mean_absolute_difference_in_changes_between_members_as_percent_of_their_mean_size": 19.9}, "ωB97M-V against r²SCAN+rVV10": {"on_each_member's_sign": {"agree": 4, "disagree": 0}, "on_each_pair's_order": {"agree": 5, "disagree": 0, "too_close_to_tell": 1}, "mean_difference": 0.11, "mean_absolute_difference_as_percent_of_the_mean_size": 2.3, "mean_absolute_difference_in_changes_between_members_as_percent_of_their_mean_size": 16.5}, "RPBE against r²SCAN+rVV10": {"on_each_member's_sign": {"agree": 4, "disagree": 0}, "on_each_pair's_order": {"agree": 2, "disagree": 3, "too_close_to_tell": 1}, "mean_difference": -4.14, "mean_absolute_difference_as_percent_of_the_mean_size": 85.1, "mean_absolute_difference_in_changes_between_members_as_percent_of_their_mean_size": 164.8}}}, {"quantity": "the energy of the whole removal from this site, in eV", "methods_and_checks": ["A model of a step in thermal atomic layer etching. Materials and reagents are varied systematically, so this pair needn't be a known or workable etch. Each value is the energy of its equation's right side less the left, so a large positive one is a very unfavourable step. What isn't in square brackets is a gas. Each gas is the one written molecule, though some would condense or form dimers, as those of Al and Ga do strongly. Plane-wave PAW DFT, with no zero-point terms. Learned potentials proposed the structures, r²SCAN+rVV10 converged them, and any other method is a single point on those. RPBE has no dispersion term, so can put a state that dispersion binds, as it does a large adsorbed molecule, far too high. This sort missed our check against the temperatures at which chlorosilanes and TiCl₄ begin to etch fluoride powders, which tests only an order. Over 17 cases, the energy of an atom's whole removal from one flat face in r²SCAN+rVV10 put 28 of 38 like pairs (74%) in the measured order, where the mark was 75% and chance gives 50%. Those cases rest on seven slabs, and no other ligand or sort of surface was tested. With two or more ligands on the atom, one search alone can miss a far lower form. "], "members": [{"member": "1", "note": "[surface] + HCOOH → [vacancy] + HfF₃(HCOO) + HF.", "r²SCAN+rVV10": 3.83, "HSE06-D3(BJ)": 3.43, "rev-vdW-DF2": 2.95, "RPBE": 1.21, "ωB97M-V": 3.84}, {"member": "2", "note": "[surface] + 2 HCOOH → [vacancy] + HfF₂(HCOO)₂ + 2 HF.", "r²SCAN+rVV10": 3.94, "HSE06-D3(BJ)": 3.57, "rev-vdW-DF2": 3.14, "RPBE": 1.59, "ωB97M-V": 3.9}, {"member": "3", "note": "[surface] + 3 HCOOH → [vacancy] + HfF(HCOO)₃ + 3 HF.", "r²SCAN+rVV10": 4.02, "HSE06-D3(BJ)": 3.7, "rev-vdW-DF2": 3.31, "RPBE": 1.99, "ωB97M-V": 3.98}, {"member": "4", "note": "[surface] + 4 HCOOH → [vacancy] + Hf(HCOO)₄ + 4 HF.", "r²SCAN+rVV10": 4.24, "HSE06-D3(BJ)": 3.96, "rev-vdW-DF2": 3.61, "RPBE": 2.51, "ωB97M-V": 4.17}], "agreement": {"margin": 0.03, "all methods but RPBE": {"on_each_member's_sign": {"agree": 4, "disagree": 0}, "on_each_pair's_order": {"agree": 6, "disagree": 0}}, "all methods": {"on_each_member's_sign": {"agree": 4, "disagree": 0}, "on_each_pair's_order": {"agree": 6, "disagree": 0}}, "HSE06-D3(BJ) against r²SCAN+rVV10": {"on_each_member's_sign": {"agree": 4, "disagree": 0}, "on_each_pair's_order": {"agree": 6, "disagree": 0}, "mean_difference": -0.342, "mean_absolute_difference_as_percent_of_the_mean_size": 8.5, "mean_absolute_difference_in_changes_between_members_as_percent_of_their_mean_size": 31.3}, "rev-vdW-DF2 against r²SCAN+rVV10": {"on_each_member's_sign": {"agree": 4, "disagree": 0}, "on_each_pair's_order": {"agree": 6, "disagree": 0}, "mean_difference": -0.755, "mean_absolute_difference_as_percent_of_the_mean_size": 18.8, "mean_absolute_difference_in_changes_between_members_as_percent_of_their_mean_size": 64.1}, "ωB97M-V against r²SCAN+rVV10": {"on_each_member's_sign": {"agree": 4, "disagree": 0}, "on_each_pair's_order": {"agree": 6, "disagree": 0}, "mean_difference": -0.035, "mean_absolute_difference_as_percent_of_the_mean_size": 1.0, "mean_absolute_difference_in_changes_between_members_as_percent_of_their_mean_size": 18.3}, "RPBE against r²SCAN+rVV10": {"on_each_member's_sign": {"agree": 4, "disagree": 0}, "on_each_pair's_order": {"agree": 6, "disagree": 0}, "mean_difference": -2.18, "mean_absolute_difference_as_percent_of_the_mean_size": 54.5, "mean_absolute_difference_in_changes_between_members_as_percent_of_their_mean_size": 228.2}}}, {"quantity": "the energy of the whole removal from the bulk crystal, in eV", "methods_and_checks": ["A model of a step in thermal atomic layer etching. Materials and reagents are varied systematically, so this pair needn't be a known or workable etch. Each value is the energy of its equation's right side less the left, so a large positive one is a very unfavourable step. What isn't in square brackets is a gas. Each gas is the one written molecule, though some would condense or form dimers, as those of Al and Ga do strongly. Plane-wave PAW DFT, with no zero-point terms. Learned potentials proposed the structures, r²SCAN+rVV10 converged them, and any other method is a single point on those. RPBE has no dispersion term, so can put a state that dispersion binds, as it does a large adsorbed molecule, far too high. This sort missed our check against the temperatures at which chlorosilanes and TiCl₄ begin to etch fluoride powders, which tests only an order. Over 17 cases, the energy of an atom's whole removal from one flat face in r²SCAN+rVV10 put 28 of 38 like pairs (74%) in the measured order, where the mark was 75% and chance gives 50%. Those cases rest on seven slabs, and no other ligand or sort of surface was tested. With two or more ligands on the atom, one search alone can miss a far lower form. "], "members": [{"member": "1", "note": "[Hf's share of the crystal] + HCOOH → HfF₃(HCOO) + HF.", "r²SCAN+rVV10": 2.91, "HSE06-D3(BJ)": 2.58, "rev-vdW-DF2": 2.23, "RPBE": 0.89, "ωB97M-V": 2.93}, {"member": "2", "note": "[Hf's share of the crystal] + 2 HCOOH → HfF₂(HCOO)₂ + 2 HF.", "r²SCAN+rVV10": 3.01, "HSE06-D3(BJ)": 2.72, "rev-vdW-DF2": 2.42, "RPBE": 1.27, "ωB97M-V": 2.99}, {"member": "3", "note": "[Hf's share of the crystal] + 3 HCOOH → HfF(HCOO)₃ + 3 HF.", "r²SCAN+rVV10": 3.1, "HSE06-D3(BJ)": 2.86, "rev-vdW-DF2": 2.6, "RPBE": 1.67, "ωB97M-V": 3.07}, {"member": "4", "note": "[Hf's share of the crystal] + 4 HCOOH → Hf(HCOO)₄ + 4 HF.", "r²SCAN+rVV10": 3.32, "HSE06-D3(BJ)": 3.12, "rev-vdW-DF2": 2.89, "RPBE": 2.19, "ωB97M-V": 3.25}], "agreement": {"margin": 0.03, "all methods but RPBE": {"on_each_member's_sign": {"agree": 4, "disagree": 0}, "on_each_pair's_order": {"agree": 6, "disagree": 0}}, "all methods": {"on_each_member's_sign": {"agree": 4, "disagree": 0}, "on_each_pair's_order": {"agree": 6, "disagree": 0}}, "HSE06-D3(BJ) against r²SCAN+rVV10": {"on_each_member's_sign": {"agree": 4, "disagree": 0}, "on_each_pair's_order": {"agree": 6, "disagree": 0}, "mean_difference": -0.265, "mean_absolute_difference_as_percent_of_the_mean_size": 8.6, "mean_absolute_difference_in_changes_between_members_as_percent_of_their_mean_size": 33.3}, "rev-vdW-DF2 against r²SCAN+rVV10": {"on_each_member's_sign": {"agree": 4, "disagree": 0}, "on_each_pair's_order": {"agree": 6, "disagree": 0}, "mean_difference": -0.55, "mean_absolute_difference_as_percent_of_the_mean_size": 17.8, "mean_absolute_difference_in_changes_between_members_as_percent_of_their_mean_size": 63.6}, "ωB97M-V against r²SCAN+rVV10": {"on_each_member's_sign": {"agree": 4, "disagree": 0}, "on_each_pair's_order": {"agree": 6, "disagree": 0}, "mean_difference": -0.025, "mean_absolute_difference_as_percent_of_the_mean_size": 1.1, "mean_absolute_difference_in_changes_between_members_as_percent_of_their_mean_size": 21.2}, "RPBE against r²SCAN+rVV10": {"on_each_member's_sign": {"agree": 4, "disagree": 0}, "on_each_pair's_order": {"agree": 6, "disagree": 0}, "mean_difference": -1.58, "mean_absolute_difference_as_percent_of_the_mean_size": 51.2, "mean_absolute_difference_in_changes_between_members_as_percent_of_their_mean_size": 225.8}}}]}